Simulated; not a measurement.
{"formula": "Ta6Mo5Mn", "space_group": "Immm", "property": "Bader charges", "method": {"name": "r²SCAN, with Bader's analysis of the density", "program": "our DFT code", "known_error": "In our tests on over 100 crystals, our DFT code's and VASP's mean charges of an element differed by 0.01 e in the median, and by about 0.3 e at most, in perchlorates, where our DFT code's match a calculation with all the electrons."}, "notes": ["Sites are numbered by element in the order of the structure's list, and are given only where an element's atoms differ by 0.05 e or more.", "A Bader charge is not an oxidation state: in a salt it's usually smaller, and in an alloy it also counts how the atoms share the space.", "Our own script averages the atoms' charges, and gives any maximum of the density on a bond between two like atoms of a non-metal or metalloid to those atoms.", "Electrons between the atoms, as in an electride, count as an atom's unless the density has a maximum there.", "The values leave out spin–orbit coupling.", "The remaining notes are on the crystal's structure and ground state.", "r²SCAN can give a metal moments that are too large, or that the real one lacks, and can choose the wrong order."], "values": {"mean_charges_e": {"Ta": 0.56, "Mo": -0.61, "Mn": -0.29}, "charges_of_unlike_sites_e": {"Mo1": -0.65, "Mo2": -0.57, "Mo3": -0.64}, "mean_basin_volumes_Å3": {"Ta": 15.7, "Mo": 17.8, "Mn": 14.5}}, "structure": {"cell": {"a": 4.527, "b": 6.416, "c": 13.613}, "sites": [["Ta", "4g", 0, 0.2459, 0], ["Ta", "8l", 0, 0.252, 0.3323], ["Mo", "2b", 0, 0.5, 0.5], ["Mo", "4i", 0, 0, 0.1673], ["Mo", "4j", 0.5, 0, 0.3375], ["Mn", "2c", 0.5, 0.5, 0]], "relaxed_in": "r²SCAN", "starting_structure": "a calculated one from the Alexandria database"}, "ground_state": {"method": "r²SCAN", "program": "our DFT code", "energy_above_hull_meV_per_atom": 25, "magnetic_order": "antiferromagnetic"}, "run_times": {"this_property": ["Our DFT code, r²SCAN single point with Bader charges (24 atoms, 240 k-points, spin-polarised): 2.4 min on 16 vCPUs (AMD EPYC)."]}}